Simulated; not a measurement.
{"formula": "CsFe2PdCl8", "space_group": "C2/m", "property": "Bader charges", "method": {"name": "r²SCAN+U+rVV10 (U = 2.5 eV on Fe), with Bader's analysis of the density", "program": "our DFT code", "known_error": "In our tests on over 100 crystals, our DFT code's and VASP's mean charges of an element differed by 0.01 e in the median, and by about 0.3 e at most, in perchlorates, where our DFT code's match a calculation with all the electrons."}, "notes": ["Sites are numbered by element in the order of the structure's list, and are given only where an element's atoms differ by 0.05 e or more.", "A Bader charge is not an oxidation state: in a salt it's usually smaller, and in an alloy it also counts how the atoms share the space.", "Our own script averages the atoms' charges, and gives any maximum of the density on a bond between two like atoms of a non-metal or metalloid to those atoms.", "The remaining notes are on the crystal's structure and ground state.", "r²SCAN+U+rVV10 can choose the wrong magnetic order, or give one to a crystal that really has none."], "caution": "The crystal's structure or ground state is in some doubt; see the notes after the results.", "values": {"mean_charges_e": {"Cs": 0.9, "Fe": 1.58, "Pd": 0.61, "Cl": -0.58}, "charges_of_unlike_sites_e": {"Cl1": -0.61, "Cl2": -0.61, "Cl3": -0.56}, "mean_basin_volumes_Å3": {"Cs": 37.7, "Fe": 11.1, "Pd": 21.2, "Cl": 30.9}}, "structure": {"cell": {"a": 12.553, "b": 6.71, "c": 8.675, "beta": 112.18}, "sites": [["Cs", "2a", 0, 0, 0], ["Fe", "4i", 0.1928, 0, 0.6608], ["Pd", "2d", 0, 0.5, 0.5], ["Cl", "4i", 0.1919, 0, 0.4085], ["Cl", "4i", 0.3667, 0, 0.8538], ["Cl", "8j", 0.0953, 0.2562, 0.7118]], "relaxed_in": "r²SCAN+U+rVV10 (U = 2.5 eV on Fe)", "starting_structure": "a calculated one from the Alexandria database"}, "ground_state": {"method": "r²SCAN+U+rVV10", "program": "our DFT code", "energy_above_hull_meV_per_atom": 99, "magnetic_order": "antiferromagnetic"}, "notes_on_the_results": {"notes": ["The basins leave out 3% of the cell, where the density is under 0.001 electrons per bohr³.", "The remaining notes are on the crystal's structure and ground state.", "The crystal has moments on Pd, which has no U, and in our tests on such compounds the gap in r²SCAN+U+rVV10 was typically a third of HSE06's."]}, "run_times": {"this_property": ["Our DFT code, r²SCAN+U+rVV10 single point with Bader charges (24 atoms, 72 k-points, spin-polarised): 2.5 min on 16 vCPUs (Intel Xeon)."]}}